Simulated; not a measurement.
{"material": "amorphous Ta₄₈Hf₂₆La₁₅Nb₁₁ oxide", "nominal_atomic_percent": {"Hf": 8.07, "La": 4.66, "Nb": 3.42, "O": 68.94, "Ta": 14.91}, "how_its_cells_were_made": "The learned potential PET-MAD-S 1.6 cooled 6 melts of about 100 atoms (starting temperature 4400 to 4500 K) at 97 to 99 K/ps, with its pressure corrected to DFT's, to 45% of their starting temperature, and then to 300 K in a few ps. VASP, in r²SCAN+rVV10 without spin, then relaxed each glass's atoms and volume at 0 K. Springs kept the hot anions from pairing. So fast a quench leaves more disorder than a real glass has, and the composition may really crystallise or unmix.", "cell": "Number 3 of 6. One cell's values scatter about the glass's.", "atoms_in_the_cell": {"Hf": 8, "La": 5, "Nb": 3, "O": 66, "Ta": 14}, "structure": {"method": "A learned potential's quench, last relaxed in r²SCAN+rVV10 by our DFT code.", "cubic_cell_side_angstrom": 10.838, "positions_angstrom": {"Hf": [[0.36, 0.88, 3.51], [2.55, 5.74, 7.29], [8.38, 2.36, 1.45], [3.26, 10.71, 2.52], [2.02, 8.96, 7.26], [5.08, 6.36, 2.67], [4.93, 3.1, 1.3], [7.9, 7.54, 0.53]], "La": [[10.09, 10.18, 0.51], [2.83, 1.01, 10.07], [9.25, 10.49, 6.47], [5.68, 7.22, 6.13], [7.78, 4.47, 4.61]], "Nb": [[2.33, 5.52, 10.69], [7.69, 5.31, 8.68], [0.14, 5.85, 5.46]], "O": [[9.44, 6.32, 8.15], [7.75, 8.22, 4.45], [8.92, 4.06, 2.43], [10.18, 9.72, 4.36], [10.76, 8.97, 8.19], [10.02, 3.31, 0.39], [2.77, 4.08, 0.97], [3.95, 6.53, 10.77], [6.18, 2.41, 8.04], [0.44, 0.97, 10.15], [0.38, 5.57, 10.29], [9.85, 7.88, 10.53], [7.29, 2.37, 5.45], [8.62, 3.67, 8.91], [7.15, 7.25, 9.45], [5.71, 4.92, 1.53], [9.08, 6.64, 2.13], [5.87, 5.68, 4.31], [9.49, 0.99, 2.3], [1.33, 0.1, 1.85], [3.08, 6.15, 2.69], [1.74, 5.05, 4.67], [6.22, 7.79, 1.71], [4.22, 4.69, 6.87], [4.88, 8.43, 9.01], [0.79, 4.78, 7.04], [7.3, 10.62, 4.57], [0.83, 2.96, 8.55], [1.84, 7.55, 0.51], [1.01, 2.77, 3.04], [1.83, 2.49, 5.95], [5.2, 8.18, 3.98], [10.32, 1.49, 5.24], [3.76, 1.42, 1.37], [0.54, 7.23, 4.04], [3.7, 10.03, 6.7], [3.72, 9.63, 0.65], [5.91, 4.78, 9.1], [7.72, 9.41, 10.55], [7.28, 5.46, 6.88], [3.38, 7.42, 6.63], [1.99, 7.1, 8.89], [5.39, 10.7, 2.95], [2.92, 4.69, 9.06], [8.68, 1.27, 10.43], [3.9, 3.48, 3.2], [6.64, 2.43, 2.79], [6.64, 2.34, 0.31], [3.54, 1.88, 7.8], [2.78, 8.79, 3.05], [0.85, 7.18, 6.64], [10.01, 4.09, 5.46], [9.29, 6.48, 4.87], [0.02, 8.56, 2.09], [5.55, 0.06, 9.63], [0.8, 5.49, 1.97], [4.37, 2.85, 10.14], [1.29, 10.72, 6.62], [8.46, 5.57, 10.77], [7.74, 0.03, 8.37], [7.15, 8.75, 7.21], [8.34, 9.09, 2.19], [2.34, 0.51, 4.23], [2.41, 9.62, 9.16], [4.62, 1.39, 5.22], [9.75, 1.67, 7.68]], "Ta": [[6.85, 1.35, 9.43], [9.53, 8.11, 3.59], [1.61, 7.54, 2.45], [10.74, 7.26, 9.01], [10.19, 2.36, 9.47], [6.67, 9.17, 8.95], [6.27, 1.35, 4.35], [3.41, 8.37, 10.22], [9.88, 5.15, 1.13], [2.22, 4.18, 3.01], [3.0, 0.85, 6.15], [4.62, 3.51, 8.35], [6.59, 9.18, 3.24], [0.15, 2.83, 6.58]]}}, "density": {"method": "The volume that VASP's r²SCAN+rVV10 gave after the learned potential's quench.", "known_error": "It was 4% from the measured density (root mean square) in 45 oxide glasses and dense films.", "g_per_cm3": 7.81}, "thermal_conductivity": {"method": "Calculated by the harmonic theory of Allen and Feldman, in r²SCAN+rVV10 without spin, by our plane-wave PAW DFT code. That relaxed the cell's atoms again at its volume, to 0.003 eV/Å, and found its force constants by perturbation theory, at 500 eV and Γ. They were interpolated to 4×4×4 wavevectors, with the long-ranged forces of the Born charges. A mode's diffusivity sums its couplings to the others by the heat flux, and we gave that sum's delta function a Gaussian's standard deviation of 1.1 meV, which is four spacings of the lower half of the modes. The modes have Bose–Einstein statistics, and the structure is frozen at every temperature. Anharmonicity, the long free paths of sound waves, any electrons' heat and a film's interfaces are left out.", "known_error": "It usually reads low, and it failed its check on films. For about 55 bulk oxide glasses at room temperature, it gave a median 0.8 of the measured value, and 0.65 to 1.1 for eight in ten. About a quarter of those were measured as diffusivities, which we multiplied by our own heat capacities. For 19 oxide and nitride films the median was 0.8 too, but that range was 0.5 to 1.6, and it predicted the changes between one laboratory's films no better than assuming none. In–Zn and In–Ga–Zn oxides read 0.45 to 0.75, and no oxide of Hf or Zr could be checked. Other temperatures are nearly unchecked, and the cold values can be much lower still, as Si₃N₄'s was at 100 K.", "at_300_k_w_per_m_k": 0.732, "along_x_y_and_z_at_300_k_w_per_m_k": [0.725, 0.809, 0.662], "by_temperature_w_per_m_k": {"100 K": 0.369, "150 K": 0.502, "200 K": 0.602, "250 K": 0.677, "300 K": 0.732, "400 K": 0.802, "500 K": 0.843, "600 K": 0.867}}, "dielectric_response": {"method": "Perturbation theory in r²SCAN+rVV10 by our DFT code, on a shifted 2×2×2 mesh, with the ions' part from the harmonic modes at Γ. One soft mode can dominate that part in a cell.", "known_error": "These weren't themselves checked against measurements. In 356 oxide cells both constants were a median 2% above those of a method in VASP, whose static constant erred by about 25% against measured oxides. That one was 1.6 to 1.8 times too high for five of nine films with much La or Zr, and only 0.4 to 0.6 of the four highest measured constants, those of Nb₂O₅, SrTa₂O₆, LaLuO₃ and a bismuth borate.", "electronic_dielectric_constant": 4.42, "static_dielectric_constant": 22.8, "mean_born_charges_e": {"Hf": 5.06, "La": 4.54, "Nb": 5.91, "O": -2.46, "Ta": 5.83}}, "run_times": ["r²SCAN+rVV10 relaxation, perturbation theory with a field and Allen–Feldman sums in our DFT code (96 atoms): 497 s on 16 vCPUs (AMD EPYC)."]}